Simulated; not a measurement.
{"series": "Reduction of Fe(III) with n × fluoride, at a net charge of +3 − n, to Fe(II), with no proton", "what_changes": "the number of ligands, n", "about": "These values are gathered from the members' own records, and the series may have further members that aren't given here. A pair of members is compared in the methods that have both. The methods disagree on it if two put it in opposite orders, each by more than any stated margin, and it's otherwise too close to tell if one is within that margin. Signs are counted likewise. A percentage is null where the mean size is within the margin. Agreement between methods doesn't show that they're right.", "quantities": [{"quantity": "standard potential against the hydrogen electrode, in V, with 12 outer waters", "methods_and_checks": ["Single points in def2-TZVPD and SMD water, with any CCSD(T) in a local approximation (DLPNO) and near its basis limit, on B3LYP-D4's structures and vibrations of the lowest forms that a learned potential proposed, at 25 °C. Any CCSD(T) has ωB97M-V's outer waters. All methods share their arrangements, which scatter by about 6 kJ/mol a solute, so small differences between members may be chance. Against 76 potentials that were measured, or follow from measured constants, ωB97M-V's values with 12 outer waters were 0.20 V off on average (34% of their mean size), with a mean error of +0.12. The other methods' average misses were: PBE0-D3(BJ) 0.19, r²SCAN-D4 0.31, CCSD(T) 0.08 (on 12). Between like-charged cases that differ only in the ion or the ligand, the 104 changes were off by 35% of their measured mean size, and 96% of the 83 of 0.2 V or more had the right sign. Within one oxidation state, the 46 changes were off by 14% of their measured mean size, and 100% of the 35 of 0.2 V or more had the right sign. The check of ωB97M-V, whose marks were 0.3 V, 50% and 85%, was passed."], "members": [{"member": "n = 1", "note": "[FeF(H₂O)₅]²⁺ + e⁻ ⇌ [FeF(H₂O)₅]⁺.", "ωB97M-V": 1.1, "PBE0-D3(BJ)": 0.94, "r²SCAN-D4": 0.43}, {"member": "n = 2", "note": "[FeF₂(H₂O)₄]⁺ + e⁻ ⇌ [FeF₂(H₂O)₄].", "ωB97M-V": 0.73, "PBE0-D3(BJ)": 0.6, "r²SCAN-D4": 0.11}, {"member": "n = 3", "note": "[FeF₃(H₂O)₃] + e⁻ ⇌ [FeF₃(H₂O)₃]⁻.", "ωB97M-V": 0.51, "PBE0-D3(BJ)": 0.37, "r²SCAN-D4": -0.12}, {"member": "n = 4", "note": "[FeF₄(H₂O)₂]⁻ + e⁻ ⇌ [FeF₄(H₂O)₂]²⁻. Its record lists a doubt.", "ωB97M-V": 0.16, "PBE0-D3(BJ)": 0.04, "r²SCAN-D4": -0.45}], "agreement": {"margin": 0.05, "all methods": {"on_each_member's_sign": {"agree": 2, "disagree": 2}, "on_each_pair's_order": {"agree": 6, "disagree": 0}}, "PBE0-D3(BJ) against ωB97M-V": {"on_each_member's_sign": {"agree": 3, "disagree": 0, "too_close_to_tell": 1}, "on_each_pair's_order": {"agree": 6, "disagree": 0}, "mean_difference": -0.138, "mean_absolute_difference_as_percent_of_the_mean_size": 22.0, "mean_absolute_difference_in_changes_between_members_as_percent_of_their_mean_size": 4.3}, "r²SCAN-D4 against ωB97M-V": {"on_each_member's_sign": {"agree": 2, "disagree": 2}, "on_each_pair's_order": {"agree": 6, "disagree": 0}, "mean_difference": -0.633, "mean_absolute_difference_as_percent_of_the_mean_size": 101.2, "mean_absolute_difference_in_changes_between_members_as_percent_of_their_mean_size": 6.3}}}, {"quantity": "standard potential against the hydrogen electrode, in V, with no outer waters", "methods_and_checks": ["Single points in def2-TZVPD and SMD water, with any CCSD(T) in a local approximation (DLPNO) and near its basis limit, on B3LYP-D4's structures and vibrations of the lowest forms that a learned potential proposed, at 25 °C. Each species' form was chosen by ωB97M-V, allowing for outer waters, and so needn't be its lowest without them, or in another method. Against 76 potentials that were measured, or follow from measured constants, ωB97M-V's values with no outer waters were 0.47 V off on average (83% of their mean size), with a mean error of +0.43. The other methods' average misses were: PBE0-D3(BJ) 0.36, r²SCAN-D4 0.27, LC-ωPBE-D3(BJ) 0.44, CCSD(T) 0.29 (on 12). Between like-charged cases that differ only in the ion or the ligand, the 104 changes were off by 29% of their measured mean size, and 99% of the 83 of 0.2 V or more had the right sign. Within one oxidation state, the 46 changes were off by 18% of their measured mean size, and 100% of the 35 of 0.2 V or more had the right sign. The check of ωB97M-V, whose marks were 0.3 V, 50% and 85%, was missed."], "members": [{"member": "n = 1", "note": "[FeF(H₂O)₅]²⁺ + e⁻ ⇌ [FeF(H₂O)₅]⁺.", "ωB97M-V": 1.38, "PBE0-D3(BJ)": 1.09, "r²SCAN-D4": 0.61, "LC-ωPBE-D3(BJ)": 1.36}, {"member": "n = 2", "note": "[FeF₂(H₂O)₄]⁺ + e⁻ ⇌ [FeF₂(H₂O)₄].", "ωB97M-V": 0.8, "PBE0-D3(BJ)": 0.49, "r²SCAN-D4": 0.01, "LC-ωPBE-D3(BJ)": 0.77}, {"member": "n = 3", "note": "[FeF₃(H₂O)₃] + e⁻ ⇌ [FeF₃(H₂O)₂]⁻ + H₂O.", "ωB97M-V": 0.17, "PBE0-D3(BJ)": -0.1, "r²SCAN-D4": -0.65, "LC-ωPBE-D3(BJ)": 0.21}, {"member": "n = 4", "note": "[FeF₄(H₂O)₂]⁻ + e⁻ ⇌ [FeF₄]²⁻ + 2 H₂O. Its record lists a doubt.", "ωB97M-V": -0.23, "PBE0-D3(BJ)": -0.45, "r²SCAN-D4": -1.0, "LC-ωPBE-D3(BJ)": -0.13}], "agreement": {"margin": 0.05, "all methods": {"on_each_member's_sign": {"agree": 2, "disagree": 1, "too_close_to_tell": 1}, "on_each_pair's_order": {"agree": 6, "disagree": 0}}, "PBE0-D3(BJ) against ωB97M-V": {"on_each_member's_sign": {"agree": 3, "disagree": 1}, "on_each_pair's_order": {"agree": 6, "disagree": 0}, "mean_difference": -0.272, "mean_absolute_difference_as_percent_of_the_mean_size": 42.2, "mean_absolute_difference_in_changes_between_members_as_percent_of_their_mean_size": 5.3}, "r²SCAN-D4 against ωB97M-V": {"on_each_member's_sign": {"agree": 2, "disagree": 1, "too_close_to_tell": 1}, "on_each_pair's_order": {"agree": 6, "disagree": 0}, "mean_difference": -0.787, "mean_absolute_difference_as_percent_of_the_mean_size": 122.1, "mean_absolute_difference_in_changes_between_members_as_percent_of_their_mean_size": 3.1}, "LC-ωPBE-D3(BJ) against ωB97M-V": {"on_each_member's_sign": {"agree": 4, "disagree": 0}, "on_each_pair's_order": {"agree": 6, "disagree": 0}, "mean_difference": 0.0225, "mean_absolute_difference_as_percent_of_the_mean_size": 7.4, "mean_absolute_difference_in_changes_between_members_as_percent_of_their_mean_size": 8.2}}}]}